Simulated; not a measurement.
{"formula": "AgI3O8", "space_group": "Pnc2", "property": "point defect", "of": {"defect": "Sm on Ag's site", "site": ["Ag", "2b", 0.5, 0, 0.028]}, "method": {"name": "r²SCAN supercell at one k-point, searched from several starting structures in PBEsol, corrected for its size, and set against HSE06's band edges, with the 4f electrons of Sm held in the core, as many as Sm³⁺ has", "program": "VASP 6.6.1, with our DFT code for the band edges and the permittivity, and pydefect 0.10.1 for the correction", "known_error": "This sort of defect wasn't checked systematically, but donors' levels deeper than 0.1 eV were 0.4 eV from measured ones on average, and anion vacancies' 0.6 eV; any level at which the 4f shell of Sm gains or loses an electron is missing, and so is any charge that needs one; formation energies were 0.5 eV off for Schottky and Frenkel pairs, nearly all in halides, and a like calculation of neutral oxygen vacancies was 0.8 eV off."}, "notes": ["Charges from +2 to 0 were calculated, in a supercell of 96 atoms whose images lie 11.6 Å apart. There, at one mean-value k-point, away from Γ, VASP relaxed twelve defect structures with PBEsol, and then, with r²SCAN, the best at each charge that the defect held. A relaxation stops, often at its first step in the second functional, once it is predicted to gain under 4 meV more in the first or 8 meV in the second, and that gain is counted. One that runs out of steps may have up to 50 meV left. The size correction (after Kumagai and Oba) uses a static permittivity of 8 to 22 by axis. Of two sites it is on the one that is lowest at a charge of +2, by 0.24 eV in PBEsol. Its other charges were started only there, and on another site its levels may differ.", "The remaining notes are on the crystal's structure and ground state.", "r²SCAN puts Cu's and Ag's filled d levels too high, so such a compound's gap is typically 0.8 to 1.5 eV too narrow, and can close.", "With spin–orbit coupling a gap in r²SCAN is usually too narrow, so it needn't be nearer the real one than the gap without."], "caution": "Some of these results are doubtful; see the notes after them.", "structure": {"cell": {"a": 8.19, "b": 8.168, "c": 11.74}, "sites": [["Ag", "2a", 0, 0, 0], ["Ag", "2b", 0.5, 0, 0.028], ["I", "2a", 0, 0, 0.5731], ["I", "2b", 0.5, 0, 0.4507], ["I", "4c", 0.2542, 0.2192, 0.8221], ["I", "4c", 0.2717, 0.7445, 0.705], ["O", "4c", 0.0526, 0.1655, 0.67], ["O", "4c", 0.079, 0.2454, 0.4124], ["O", "4c", 0.2348, 0.5689, 0.6152], ["O", "4c", 0.2336, 0.5903, 0.0877], ["O", "4c", 0.2755, 0.0031, 0.8461], ["O", "4c", 0.3331, 0.5445, 0.8531], ["O", "4c", 0.4188, 0.2387, 0.4379], ["O", "4c", 0.4876, 0.7382, 0.1822]], "relaxed_in": "r²SCAN", "starting_structure": "a measured one from the Crystallography Open Database"}, "values": {"host_band_gap_eV": 3.73, "stable_charges": [2, 0], "further_charges_may_be_stable": true, "transition_levels": [{"charges": "+2/0", "above_valence_band_eV": 1.92, "below_conduction_band_eV": 1.81}], "formation_energy_with_fermi_level_at_valence_band_top_eV": {"+2": -1.09, "+1": 1.02, "0": 2.74}, "formation_energy_with_fermi_level_in_mid_gap_eV": 2.64, "growth_for_these_energies": {"chemical_potentials_from_elements_at_0_K_eV": {"Sm": -11.27, "Ag": -0.8}, "in_equilibrium_with": ["solid AgIO₃ from the Materials Project", "solid Sm(IO₃)₃ from the Materials Project"]}, "capture_of_a_carrier": {"charge_before": 1, "captures": "electron", "zero_phonon_line_eV": 2.0, "relaxation_energy_eV": 1.05, "mean_phonon_energy_meV": 44, "huang_rhys_factor": 24.0, "classical_barrier_to_nonradiative_capture_eV": 0.22, "emission_peak_if_radiative_eV": 0.95, "emission_width_at_300_K_eV": 0.61}}, "ground_state": {"method": "r²SCAN", "program": "our DFT code", "energy_above_hull_meV_per_atom": 0, "magnetic_order": "none"}, "notes_on_the_results": {"notes": ["Aligned by the mean electrostatic potential, HSE06's valence-band top lies 0.85 eV below r²SCAN's, and its conduction-band bottom 0.33 eV above r²SCAN's, whose gap is 2.55 eV with the supercell's settings. These values leave out spin–orbit coupling, which narrows the ground state's gap by 0.22 eV. Unless it is said below, a deep level stays put while those edges move, so its depth changes by that edge's shift.", "The level (+2/0) takes more than one electron at once (negative U), and there the charge +1 lies 0.19 eV higher.", "At a charge of +2, it has 8 O at 2.41 to 2.63 Å, where Ag had 8 O at 2.47 to 2.82 Å. At a charge of 0, it has 8 O at 2.38 to 2.57 Å, where Ag had 8 O at 2.47 to 2.82 Å, and 3 O atoms have moved 0.7 to 0.9 Å off their sites.", "By these energies the crystal can't form from I₂ and O₂ at 1000 K and 1 bar (−1.06 eV for I and −1.10 eV for O), so the growth that needs the least of those gases is taken, whether or not it is the best. The competing phases have Sm only as trivalent, so a real phase with another valence could raise the defect's least cost.", "At a charge of +1 the defect can capture an electron from the conduction-band bottom, which frees 2.00 eV. The atoms then move, by 5.5 amu^½ Å in mass-weighted distance, and give 1.05 eV to phonons, so the emission peaks at 0.95 eV. Of that relaxation, 0.24 eV is the correction for the cell's size, mostly for the ions' polarisation beyond it. The motion and its forces are only those within the cell. By the forces that set off that motion, the phonons' mean energy is 44 meV, and so the Huang–Rhys factor is 24. That makes the band 0.50 eV wide at half its height in the cold, and 0.61 eV at 300 K. The two states' parabolas cross 0.22 eV up, which is the classical barrier to capture without light. Any error in HSE06's gap passes into these energies. This capture is at the level (+1/0), 1.73 eV above the valence-band top and 2.00 eV below the conduction-band bottom. That isn't among the levels above, since the state at a charge of +1 misses being stable by 0.19 eV where it comes nearest. In that state, with one unpaired electron and 53% of the atoms' spin on one I, it has 8 O at 2.42 to 2.54 Å, where Ag had 8 O at 2.47 to 2.82 Å. Stiff modes rule the phonons' mean energy, so the Huang–Rhys factor is a lower bound. This isn't the light of a transition within Sm's own d or f shells, which wasn't calculated. The electron is taken from its band's edge, though by this method it first traps itself in this crystal, by 1.18 eV, which would lower the zero-phonon line by as much. In our tests in GaN, this method's emission peaks were 0.15 to 0.9 eV too low.", "The 4f electrons of Sm are held in the core, so any band edge, level or trapping that they would bring is left out. No run was made at a negative charge, since the search stops where PBEsol shows no level of the defect's own for more electrons, so such a state isn't ruled out.", "With the Fermi level less than 0.54 eV above the valence-band top its energy is below zero, so it would form until it had pushed the Fermi level back.", "Only the nearest neighbours are listed, so longer bonds may be left out. HSE06 often makes so wide a gap too narrow, by a few tenths of an eV or, in the widest, by over 2 eV, so levels may lie further from one edge or both than is given, and one just inside the true gap may be missed. The edges' error also passes into the formation energies of charged states, and of those with a shallow or localised carrier.", "The remaining notes are on the crystal's structure and ground state.", "The ground state's band edges weren't searched for again with spin–orbit coupling, so its gap with that may be too wide."]}, "run_times": {"this_property": ["Our DFT code, r²SCAN single point (48 atoms, 18 k-points): 40 s on 4 vCPUs (AMD EPYC).", "Our DFT code, HSE06 single point with band energies (48 atoms, 18 k-points, bands at 2 k-points): 9.1 min on 32 vCPUs (AMD EPYC).", "Our DFT code, r²SCAN single point with band energies (48 atoms, 24 k-points, bands at 4 k-points): 23 s on 16 vCPUs (AMD EPYC).", "Our DFT code, r²SCAN DFPT Γ-point phonons, permittivity and Born charges with their ground state (48 atoms, 24 k-points, further k-points of its own for the field's response): 8.5 min on 16 vCPUs (AMD EPYC).", "pydefect, finite-size charge corrections, 10 runs: 2 to 3 s each on 4 vCPUs, summing to 25 s.", "Its runs, timed or not, include those on the perfect crystal, and any on an element, but not those behind its hull of competing phases."]}}